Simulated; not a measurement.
{"formula": "CaSc3Au4", "space_group": "R-3m", "property": "Bader charges", "method": {"name": "r²SCAN, with Bader's analysis of the density", "program": "our DFT code", "known_error": "In our tests on over 100 crystals, our DFT code's and VASP's mean charges of an element differed by 0.01 e in the median, and by about 0.3 e at most, in perchlorates, where our DFT code's match a calculation with all the electrons."}, "notes": ["Sites are numbered by element in the order of the structure's list, and are given only where an element's atoms differ by 0.05 e or more.", "A Bader charge is not an oxidation state: in a salt it's usually smaller, and in an alloy it also counts how the atoms share the space.", "Our own script averages the atoms' charges, and gives any maximum of the density on a bond between two like atoms of a non-metal or metalloid to those atoms.", "Electrons between the atoms, as in an electride, count as an atom's unless the density has a maximum there.", "The values leave out spin–orbit coupling."], "values": {"mean_charges_e": {"Ca": 1.37, "Sc": 1.65, "Au": -1.58}, "charges_of_unlike_sites_e": {"Au1": -1.52, "Au2": -1.64}, "mean_basin_volumes_Å3": {"Ca": 12.8, "Sc": 11.3, "Au": 28.9}}, "structure": {"cell": {"a": 4.818, "c": 24.237}, "sites": [["Ca", "3a", 0, 0, 0], ["Sc", "3b", 0, 0, 0.5], ["Sc", "6c", 0, 0, 0.2495], ["Au", "6c", 0, 0, 0.1321], ["Au", "6c", 0, 0, 0.3844]], "relaxed_in": "r²SCAN", "starting_structure": "a calculated one from the Alexandria database"}, "ground_state": {"method": "r²SCAN", "program": "our DFT code", "energy_above_hull_meV_per_atom": 35, "magnetic_order": "none"}, "run_times": {"this_property": ["Our DFT code, r²SCAN single point with Bader charges (8 atoms, 500 k-points): 16 s on 4 vCPUs (AMD EPYC)."]}}